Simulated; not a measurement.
{"formula": "VNiIr2", "space_group": "R-3m", "property": "relaxed structure and formation energy", "method": {"name": "r²SCAN", "program": "dft", "known_error": "On magnetic metals in our tests, it missed measured formation enthalpies by 0.08 eV per atom and volumes by 2% on average. Its competing phases and elements may have used any of our builds. Put on one zero, their energies agreed within 0.13 meV per atom in nine of ten, but about one magnetic run in fifty ended in another state."}, "notes": ["A learned potential took the relaxation's first steps, and DFT finished it. No distortion of lower symmetry was looked for, except any that an order of spins or orbitals brings, so the crystal may be unstable against one.", "The values with spin–orbit coupling rest on a further run, with no atom moved and the spins started along c. All the others leave it out.", "The hull is built from a list of measured and predicted phases of these elements, in the same method. Most of those were relaxed by a learned potential and then loosely by DFT, which in a few left the potential's cell as it was.", "In our tests the cohesive energies of 22 transition metals missed by 0.4 eV per atom on average, and a compound carries its elements' errors in proportion.", "The states at the Fermi level are averaged over about 0.1 eV.", "A label such as V1 counts that element's sites, in the structure's order.", "The formation energy is relative to bcc V, ferromagnetic fcc Ni and fcc Ir.", "Our list of phases has no other structure of this formula, so none was compared."], "caution": "Some of these results are doubtful; see the notes after them.", "structure": {"cell": {"a": 5.357, "c": 18.909}, "sites": [["V", "3a", 0, 0, 0], ["V", "6c", 0, 0, 0.218], ["Ni", "9e", 0.5, 0, 0], ["Ir", "18h", 0.1652, 0.8348, 0.5589]], "relaxed_in": "r²SCAN", "before_relaxation": {"source": "a guess, made by putting other elements into another crystal's structure, and relaxing or resizing it with learned potentials", "space_group": "R-3m", "cell": {"a": 5.354, "c": 19}, "sites": [["V", "3a", 0, 0, 0], ["V", "6c", 0, 0, 0.2177], ["Ni", "9e", 0.5, 0, 0], ["Ir", "18h", 0.1652, 0.8348, 0.5588]]}}, "values": {"formation_energy_eV_per_atom": -0.43, "energy_above_hull_meV_per_atom": 14, "cohesive_energy_eV_per_atom": 6.32, "band_gap_eV": 0.0, "states_at_fermi_level_per_eV_per_atom": 0.59, "unenhanced_sommerfeld_coefficient_mJ_per_K2_per_mol_of_atoms": 1.39, "density_g_per_cm3": 15.71, "volume_Å3_per_atom": 13.06, "magnetic_order": "ferromagnetic", "kind_of_order_is_decided_in_this_method": false, "net_moment_μB_per_formula_unit": 0.22, "formation_energy_with_spin_orbit_eV_per_atom": -0.431, "band_gap_with_spin_orbit_eV": 0.0, "states_at_fermi_level_with_spin_orbit_per_eV_per_atom": 0.58, "dimensions_of_bonding": 3, "is_polar": false, "nearest_neighbours_Å": {"Ni–Ir": 2.55, "V–Ir": 2.57}, "neighbours": {"V1": "6 Ir at 2.57 Å and 6 Ni at 2.68 Å [cuboctahedron]", "V2": "9 Ir (3 at 2.60 and 6 at 2.68 Å) and 3 Ni at 2.67 Å [anticuboctahedron]", "Ni": "4 Ir at 2.55 Å, 4 V (2 at 2.67 and 2 at 2.68 Å) and 4 Ni at 2.68 Å [cuboctahedron]", "Ir": "2 Ni at 2.55 Å, 4 V (1 at 2.57, 1 at 2.60 and 2 at 2.68 Å) and 6 Ir (2 at 2.66 and 4 at 2.70 Å) [anticuboctahedron]"}, "shortest_distances_of_other_pairs_Å": {"V–V": 3.65}, "lowest_mixture_of_other_formulas": [{"formula": "VIr3", "space_group": "P6_3/mmc", "share_of_atoms": 0.667, "formation_energy_eV_per_atom": -0.554, "structure_is_from": "the Materials Project"}, {"formula": "VNi3", "space_group": "I4/mmm", "share_of_atoms": 0.333, "formation_energy_eV_per_atom": -0.223, "structure_is_from": "the Materials Project"}], "energy_above_that_mixture_meV_per_atom": 14}, "notes_on_the_results": {"notes": ["The VIr₃ in the mixture lies 19 meV per atom below a measured form, which is in space group Pm-3m (COD 1538096).", "The relaxed crystal is itself among the listed phases, one built by analogy with a form of VCo₂Ni.", "The magnetic order is undecided, since the lowest states are too close to rank with confidence. DFT often gives a metal weak moments that the real one lacks, so this one's may not be real."]}, "run_times": {"relaxation_and_ground_state": ["The learned potential PET-OMat, first guess at the structure, which DFT may not use (12 atoms): 10 s on 4 vCPUs (Intel Xeon).", "r²SCAN single point, 4 runs (12 atoms): from 21 s (320 k-points, light settings) to 43 s (784 k-points) on 4 vCPUs (Intel Xeon), summing to 2.0 min.", "r²SCAN single point, 9 runs (spin-polarised): from 9 s (12 atoms, 400 k-points, light settings) to 2.2 min (24 atoms, 200 k-points, light settings) on 16 vCPUs (AMD EPYC), summing to 6.4 min.", "r²SCAN relaxation, 2 runs (12 atoms, 245 k-points, 5 steps): 7 s and 16 s (spin-polarised) on 16 vCPUs (AMD EPYC).", "r²SCAN single point with band energies (12 atoms, 784 k-points, bands at 165 k-points, spin-polarised): 28 s on 16 vCPUs (AMD EPYC).", "r²SCAN single point with density of states (12 atoms, 196 k-points, 1,568-point k-mesh for the density of states, spin-polarised): 24 s on 16 vCPUs (AMD EPYC).", "r²SCAN+SOC single point with density of states (12 atoms, 196 k-points, 1,568-point k-mesh for the density of states): 51 s on 16 vCPUs (AMD EPYC).", "Together these used 2.4 vCPU-hours."]}}